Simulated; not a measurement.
{"formula": "TbOAt", "space_group": "P4/nmm", "property": "refractive index and optical absorption", "method": {"name": "r²SCAN+rVV10 by independent particles, moved to HSE06's gap, without excitons, local fields, phonons or spin–orbit coupling", "program": "our DFT code", "known_error": "We have no test with 4f electrons held in the core, and in our tests on 54 other crystals with direct gaps over 1.2 eV, it missed the refractive index measured below the gap by 3% on average."}, "notes": ["Local fields would lower the index and the absorption most for light polarised perpendicular to its layers. In our tests on four layered semiconductors, that index less the one within the layers was 0.2 to 0.6 too high, so a large birefringence may be half the real one, and a small one many times too small or of the wrong sign. If p, d or f levels of At form a band edge, spin–orbit coupling mixes them, which can brighten a weak or forbidden transition, though not one that parity forbids, and can shrink the spread between polarisations. The 4f electrons of Tb are held in the core, so every transition from or to them is missing, and the real crystal can absorb light below these onsets.", "The onsets share the error of HSE06's gap. We have no test against measurement on compounds of Po or At, and in our tests on 56 of Tl, Pb or Bi, HSE06 without spin–orbit coupling missed the measured gap by 0.5 eV on average, and was usually too wide.", "The remaining notes are on the crystal's structure and ground state.", "Nearly all the compounds of At from which the hull is built are copies of like elements' compounds, so a missing competing phase is likelier than usual.", "Tb is calculated as trivalent, with its 4f electrons held in the core, so their moment and levels are left out. Its PAW file is pslibrary's, regenerated with an added f projector that was set by agreement with VASP.", "The gap in r²SCAN+rVV10 is usually too narrow, unless a real 4f level lies inside it.", "With spin–orbit coupling a gap in r²SCAN+rVV10 is usually too narrow, so it needn't be nearer the real one than the gap without.", "The ground state's values with spin–orbit coupling are our DFT code's without it, plus the changes that VASP finds in r²SCAN, since our DFT code can't add it with our PAW files that hold 4f electrons in the core."], "caution": "Some of these results are doubtful; see the notes after them.", "values": {"refractive_index_at_long_wavelengths": 2.27, "electronic_permittivity": 5.14, "refractive_index_at_589_nm": 2.36, "refractive_index_at_589_nm_by_polarisation": {"across c": 2.41, "along c": 2.24}, "birefringence_at_long_wavelengths": 0.15, "birefringence_at_589_nm": 0.18, "abbe_number": 19, "onset_of_direct_absorption_at_1_per_μm_eV": 4.07, "onset_above_band_gap_eV": 0.38, "onset_of_direct_absorption_at_10_per_μm_eV": 4.4, "direct_absorption_at_589_nm_per_μm": 0, "efficiency_of_an_ideal_solar_cell_0.5_μm_thick_by_direct_absorption_percent": 0.0}, "structure": {"origin_choice": 2, "cell": {"a": 3.97, "c": 9.476}, "sites": [["Tb", "2c", 0.25, 0.25, 0.1139], ["O", "2a", 0.75, 0.25, 0], ["At", "2c", 0.25, 0.25, 0.6756]], "relaxed_in": "r²SCAN+rVV10", "starting_structure": "a guess, made by putting other elements into another crystal's structure, with its cell estimated from like compounds, by learned potentials and a fit to DFT's volumes"}, "ground_state": {"method": "r²SCAN+rVV10", "program": "our DFT code", "energy_above_hull_meV_per_atom": 0, "magnetic_order_without_4f_moments": "none"}, "notes_on_the_results": {"notes": ["Every transition is moved up by 0.44 eV, which makes the least direct gap 3.92 eV, as in HSE06. The band gap in HSE06 is 3.69 eV, and without phonons nothing is absorbed between the two.", "The transition across r²SCAN+rVV10's least direct gap, at Γ, is forbidden or nearly so: its Kane energy 2|p|²/m is under 0.01 eV. The first transition at that point whose mean Kane energy is 1 eV or more lies 0.17 eV higher.", "Some polarisation reaches 1 per μm at 4.04 eV, and at 4.63 eV all of them do, a spread of 0.59 eV. By axis, it is first reached at 4.04 eV across c and 4.63 eV along c.", "Up to 11 eV, the mean ε₂, smoothed by 0.1 eV, has peaks of 7.3 at 5.2 eV, 9.2 at 6.4 eV, 8.3 at 7.4 eV and 5.5 at 9.4 eV.", "Spin–orbit coupling, which is left out, narrows the least direct gap by an estimated 0.85 eV, and may move the onsets by as much. A solar cell's efficiency could be far from this one.", "The remaining notes are on the crystal's structure and ground state.", "Tb's filled 4f level can really lie above the anions' bands, and narrow the gap greatly. Spin–orbit coupling, left out unless a result names it, is strong in At. In our r²SCAN tests it raised four astatides' formation energies by 0.2 eV per At atom, lowered KAtF₄'s by as much, and narrowed the astatides' gaps by up to 0.9 eV.", "The ground state's band edges weren't searched for again with spin–orbit coupling, so its gap with that may be too wide."]}, "run_times": {"this_property": ["Our DFT code, HSE06 single point with band energies (6 atoms, 36 k-points, bands at 5 k-points): 46 s on 16 vCPUs (Intel Xeon).", "Our DFT code, r²SCAN+rVV10 single point with independent-particle optics, 2 runs (6 atoms, 100 k-points): 15 s (1 k-point for the optics, 23 empty bands) and 1.8 min (38 empty bands, k·p interpolation between the k-points) on 4 vCPUs (Intel Xeon).", "Together these used 20 vCPU-minutes."]}}